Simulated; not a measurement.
{"formula": "Mg2Pb", "space_group": "Fm-3m", "property": "an insulator's quasiparticle gap, with spin–orbit coupling", "method": {"name": "G₀W₀ with spin–orbit coupling, starting from the crystal as relaxed in r²SCAN", "program": "dft", "run_in": "G₀W₀ with spin–orbit coupling", "as_run": ["G₀W₀ from r²SCAN, by the DFT code, on the structure that r²SCAN relaxed in the DFT code, with the screening's full dependence on frequency and without phonons."], "in_general": "One step of many-body perturbation theory corrects the band edges, usually r²SCAN's. With elements beyond Ni, each then moves as spin–orbit coupling moves it in r²SCAN. Excitons and phonons are left out. On 23 heavy-atom crystals it missed measured gaps by 0.2 eV on average and 0.9 at worst, mostly too wide. Beyond those, CsF's was 0.8 too narrow. Copper's filled d levels make gaps about 1 eV too narrow, probably partly because our basis is incomplete. The DFT code calculates the quasiparticle levels, and r²SCAN's with and without the coupling. Our own scripts extrapolate the first in plane waves and k-points, interpolate them onto the crystal's denser bands, and add the coupling's effect."}, "notes": ["G₀W₀ from r²SCAN, by the DFT code, on the structure that r²SCAN relaxed in the DFT code, with the screening's full dependence on frequency and without phonons."], "caution": "Some of these results are doubtful; see the notes after them.", "structure": {"cell": {"a": 6.828}, "sites": [["Mg", "8c", 0.25, 0.25, 0.25], ["Pb", "4a", 0, 0, 0]], "relaxed_in": "r²SCAN", "starting_structure": "a measured one from the Crystallography Open Database"}, "values": {"band_gap_by_G₀W₀_plus_r²SCAN's_shift_by_spin–orbit_coupling_in_eV": null, "least_direct_gap_by_G₀W₀_plus_r²SCAN's_shift_by_spin–orbit_coupling_in_eV": null, "excess_of_the_least_direct_gap_over_the_band_gap_by_G₀W₀_plus_r²SCAN's_shift_by_spin–orbit_coupling_in_eV": null}, "notes_on_the_results": {"notes": ["Band gap by G₀W₀, without spin–orbit coupling: 0.42 eV, indirect, from Γ to X. The least direct gap is 0.72 eV, at Γ.", "The gap with the coupling isn't given as a value. The coupling leaves r²SCAN with little or no gap. Adding its shifts all the same would leave no gap, which may be far out and doesn't count as a result.", "In r²SCAN, G₀W₀'s two edge states lie 0.27 eV apart. With bare exact exchange in place of r²SCAN's exchange and correlation they would lie 3.9 eV apart, so screening takes back 3.5 eV. The quasiparticles' weights Z are 0.76 at the top and 0.76 at the bottom.", "Convergence: 128 k-points, with the screening and the empty bands cut off at 100 eV, give an unconverged 0.28 eV. Extrapolating the mesh, from 64 and 128 points, changes that by 0.00 eV. Extrapolating the basis, by runs with harder PAW files and cutoffs of up to 400 eV on a coarser mesh, and by a remainder that is fitted to higher cutoffs in small cells, changes it by +0.13 eV. The numerical error is about ±0.05 eV, mostly from the basis.", "So narrow a gap in r²SCAN screens too strongly, and one step of GW from it is unreliable."], "on_the_method": {"caveats": ["The numerical error is about ±0.05 eV, mostly from the basis."]}}, "run_times": {"this_calculation": ["G₀W₀@r²SCAN quasiparticle energies with their ground state, 6 runs (3 atoms): from 7 s (2×2×2 k-mesh, 198 bands, 100 eV screening cutoff) to 3.2 min (2×2×2 k-mesh, 1,467 bands, 400 eV screening cutoff) on 4 vCPUs (Intel Xeon), summing to 7.2 min.", "r²SCAN single point with band energies (3 atoms, 7×7×7 k-mesh, bands at 9 k-points): 7 s on 4 vCPUs (Intel Xeon).", "r²SCAN+SOC single point with band energies (3 atoms, 6×6×6 k-mesh, with a search for the band edges over many further k-points): 32 s on 4 vCPUs (Intel Xeon).", "Together these used 31 vCPU-minutes."]}}